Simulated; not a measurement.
{"formula": "(O2)Pd2(HF)2(HF2)F8", "space_group": "P-1", "property": "orbital make-up of the electronic states", "method": {"name": "r²SCAN+rVV10, with Löwdin's projections of the states", "program": "our DFT code", "known_error": "In our tests on 61 crystals, our DFT code and VASP agreed within 0.05 eV on a centre and 1 point on a share nine times in ten, but another choice of orbitals often changes a share by 10 to 60% of itself, and typically moves a centre by 0.1 eV, or by 0.3 for an early metal's d and 0.7 for a metal's p."}, "notes": ["Our DFT code projects the states on free atoms' orbitals, made orthogonal by Löwdin's method, and our own script averages over energy, so counts and shares are approximate.", "A shell's centre is the mean energy of the middle 80% of its filled states, over all its element's atoms, and its marks are the means around their 10% and 90% points. Its count includes its share of the bonds, so a formally empty shell has one too.", "What a shell has below the lowest energy that is counted, as in the 2s bands of N, O and F, is left out, so its count can be short.", "Energies are from the valence-band top, and states are counted down to −12 eV. A shell may have gaps between its marks, so its centre is a mean and needn't be a level. Weight in a distant band can pull a mark far out, and the centre too.", "The shares of the highest filled and the lowest empty state are means over any states that are degenerate with them. Those within 0.3 eV can differ, since a flatter band nearby can outweigh that state.", "The rest of the states lies in shells that aren't named, such as most elements' outer s, or in no orbital, as between the atoms. Most metals' empty p shells aren't projected on, so their neighbours' counts and shares take in part of that weight.", "The remaining notes are on the crystal's structure and ground state.", "Where the moments lie on non-metals, the gap in r²SCAN+rVV10 can be far narrower than a hybrid functional's.", "r²SCAN+rVV10 can choose the wrong magnetic order, or give one to a crystal that really has none."], "caution": "The crystal's structure or ground state is in some doubt; see the notes after the results.", "structure": {"cell": {"a": 5.493, "b": 9.419, "c": 9.951, "alpha": 113.25, "beta": 103.26, "gamma": 102.01}, "sites": [["Pd", "2i", 0.0509, 0.245, 0.2936], ["Pd", "2i", 0.3418, 0.7761, 0.1917], ["O", "2i", 0.1665, 0.3628, 0.7226], ["O", "2i", 0.2988, 0.4672, 0.714], ["H", "2i", 0.123, 0.2879, 0.0552], ["H", "2i", 0.2975, 0.0621, 0.3783], ["H", "2i", 0.3384, 0.0264, 0.8706], ["F", "2i", 0.0262, 0.3101, 0.9475], ["F", "2i", 0.1281, 0.9922, 0.861], ["F", "2i", 0.1232, 0.7883, 0.5764], ["F", "2i", 0.2168, 0.4651, 0.4353], ["F", "2i", 0.2475, 0.9304, 0.358], ["F", "2i", 0.2279, 0.7087, 0.809], ["F", "2i", 0.2364, 0.2726, 0.1504], ["F", "2i", 0.2482, 0.6189, 0.2585], ["F", "2i", 0.3085, 0.1465, 0.6706], ["F", "2i", 0.346, 0.1946, 0.3979], ["F", "2i", 0.4381, 0.9426, 0.1232], ["F", "2i", 0.4345, 0.6297, 0.0393]], "relaxed_in": "r²SCAN+rVV10", "starting_structure": "a calculated one from the Open Quantum Materials Database"}, "values": {"filled_shells": {"Pd 4d": {"electrons_per_atom": 7.5, "centre_eV": -3.46, "lower_mark_eV": -5.9, "upper_mark_eV": -0.2}, "O 2p": {"electrons_per_atom": 3.4, "centre_eV": -6.93, "lower_mark_eV": -8.9, "upper_mark_eV": -0.7}, "H 1s": {"electrons_per_atom": 0.3, "centre_eV": -7.41, "lower_mark_eV": -7.8, "upper_mark_eV": -4.7}, "F 2p": {"electrons_per_atom": 5.5, "centre_eV": -2.93, "lower_mark_eV": -6.0, "upper_mark_eV": -0.8}}, "shares_within_0.3_eV_of_the_valence_band_top_percent": {"F 2p": 59, "Pd 4d": 36, "O 2p": 3, "the rest": 2}, "shares_within_0.3_eV_of_the_conduction_band_bottom_percent": {"O 2p": 73, "F 2p": 21, "Pd 4d": 5, "the rest": 1}, "shares_of_the_highest_filled_state_percent": {"F 2p": 65, "Pd 4d": 33, "O 2p": 1, "the rest": 1}, "shares_of_the_lowest_empty_state_percent": {"O 2p": 72, "F 2p": 21, "Pd 4d": 6, "the rest": 1}, "other_spins_edge_below_the_valence_band_top_eV": 0.01, "other_spins_edge_above_the_conduction_band_bottom_eV": 0.8, "top_and_bottom_have_opposite_spins": false}, "ground_state": {"method": "r²SCAN+rVV10", "program": "our DFT code", "energy_above_hull_meV_per_atom": 0, "magnetic_order": "ferromagnetic", "kind_of_order_is_decided_in_this_method": false}, "notes_on_the_results": {"notes": ["The remaining notes are on the crystal's structure and ground state.", "The magnetic order is undecided, since the lowest states are too close to rank with confidence."]}, "run_times": {"this_property": ["Our DFT code, r²SCAN+rVV10 single point with density of states (38 atoms, 96 k-points, 539-point k-mesh for the density of states, spin-polarised): 13 min on 16 vCPUs (Intel Xeon)."]}}